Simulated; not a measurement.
{"fragment": "Cp", "formula": "C5H5", "abbreviations": {"Cp": "cyclopentadienyl, C5H5"}, "face": "D0₂₃-ZrAl₃(110)", "about": "Part of a network of reactions for the thermal atomic layer deposition of ZrAl3 on itself. The slab was cut from the crystal at rev-vdW-DF2's lattice (a = 4.007, c = 17.296 Å), and is 8.6 Å thick, with its lowest 57% of atoms held and Al outermost. In rev-vdW-DF2 it had the lowest surface energy of 26 endings of 5 low-index faces that aren't polar, each in its smallest cell, at chemical potentials midway between those of the film's equilibria with its two neighbouring solids. In rev-vdW-DF2's tests of this slab with Cl, CO and an adatom, a finer k-mesh than the energies' moved an energy of adsorption by up to 0.03 eV (1.9%), a wider cell (where the site was the same) by 0.01 eV (0.7%), and more held layers by 0.05 eV (3.6%), where the percentages are of those energies' mean size. The film is taken to be this form of the crystal, though it may grow in another, or be amorphous.", "method": "Plane-wave PAW DFT. rev-vdW-DF2 made the structures and vibrations, from starts that learned potentials proposed, and r²SCAN+rVV10, optB88-vdW and RPBE are single points on those structures. optB88-vdW is close kin to rev-vdW-DF2, so their agreement shows little, and RPBE has no dispersion, so it binds large fragments too weakly. A star marks what is adsorbed. Each fragment is alone in its cell on a clean face, where a film that grows is crowded and rough. Energies are electronic, with no zero-point energy unless they say so. The slab is Al66Zr18, with its lowest 48 atoms held, in a cell of 1.47 nm² by 25 Å, with a dipole correction. Its k-mesh is 2×2 shifted for structures and 3×3 shifted for energies, which are extrapolated from a Gaussian smearing of 0.2 eV. Each energy had a search for lower electronic states. rev-vdW-DF2's also tested for a magnet, and the other methods have spin only where it found one. Free molecules and solids were relaxed in rev-vdW-DF2 too, in cells and meshes of their own, and each method has one cutoff for them and the slab. Atoms count as bonded within 1.22 times the sum of their covalent radii plus 0.1 Å, and hollows of different stacking aren't told apart. Wavenumbers are with the slab held still, so by the reduced mass the stretch of a bond to one of its atoms is too low, by up to about half where that atom is much the lighter.", "search": "The learned potential PET-MAD relaxed 112 starts, which were made by docking it at random sites. It then tried 96 changes to the lowest. Another learned potential relaxed 144 more starts. DFT relaxed 5 of the proposed structures.", "known_errors": ["Against 9 binding energies of H, O and small molecules on Ru, Rh and Ir, derived from measurements, the mean absolute error was 0.33 eV (29% of the mean size) in rev-vdW-DF2, 0.49 (43%) in r²SCAN+rVV10, 0.33 (29%) in optB88-vdW and 0.29 (25%) in RPBE. In rev-vdW-DF2, all of them were too strong. RPBE's error is mostly that of NH₃ and two alkanes, which it binds too weakly or not at all. In rev-vdW-DF2, 7 differences between them of over 0.2 eV (0.61 on average) were 25% off, and 100% had the right sign. So rev-vdW-DF2 missed our pass mark (0.2 eV and 25%, with differences under 50% off and 85% right in sign). Trends between faces are barely tested. No measured case had a halogen, a precursor or a large ligand, or was on Mo or a compound.", "A random 75 early fragments were searched again, about three times as hard and from another seed. In rev-vdW-DF2 that found a state over 0.1 eV lower (3% of a mean formation energy) in 6 of them, by at most 0.8 eV. The larger ones among them had had about 50 to 65 starts on PET-MAD, where later ones have 112."], "formation_energy_eV": {"reaction": "5 CH4(g) → (Cp)* + 7.5 H2(g)", "rev-vdW-DF2": 4.88, "r²SCAN+rVV10": 5.58, "optB88-vdW": 4.82, "RPBE": 6.13, "range": "1.31 eV, 24% of their mean size (0.76 eV without RPBE)", "signs": "agree"}, "in_rev-vdW-DF2": {"bonded": "C to 1 Al (×2)", "bonds_to_the_slab_Å": {"C1–Al(s)": [2.23], "C9–Al(s)": [2.25]}, "own_bonds_Å": {"C1–C3": 1.43, "C3–C5": 1.4, "C5–C7": 1.41, "C1–C9": 1.47, "C7–C9": 1.43}, "bader_charge_e": -0.78, "bader_charges_e": {"C1": -0.4, "C3": -0.08, "C5": -0.04, "C7": -0.09, "C9": -0.39}, "work_function_eV": {"clean": 4.21, "with_it": 4.05}, "largest_move_of_a_slab_atom_Å": 0.12, "wavenumbers_cm-1": "50 62 94 115 217 262 578 582 717 729 742 799 821 839 883 969 997 1057 1063 1097 1238 1308 1347 1412 1435 3081 3092 3111 3117 3133", "poses_and_their_eV_above_it_on_the_structures_mesh": [["C to 1 Al (×2)", 0.0], ["C to 1 Al (×2)", 0.03], ["C to 1 Al (×3)", 0.07], ["C to 1 Al (×2)", 0.19]], "structure_Å": "C1 0.00 0.00 2.17; H2 0.21 -1.06 2.36; C3 -1.21 0.66 2.52; H4 -2.19 0.19 2.61; C5 -0.96 2.04 2.68; H6 -1.71 2.80 2.88; C7 0.42 2.25 2.52; H8 0.92 3.22 2.61; C9 1.05 1.02 2.17; H10 2.10 0.79 2.33; Al(s) -0.71 -0.33 0.08; Al(s) 1.36 1.78 0.08"}, "run_times": ["a search for a fragment's poses with the learned potential PET-MAD (94 atoms): 736 s on 16 vCPUs (AMD EPYC).", "relaxations with a learned potential, and not DFT (94 atoms): 33 s on one shared H100.", "rev-vdW-DF2 relaxation of a slab, 6 runs (84 to 94 atoms): 34 to 563 s each on 16 vCPUs (AMD EPYC, Intel Xeon).", "rev-vdW-DF2 single point on a slab, with a search for lower electronic states, 4 runs (84 to 94 atoms): 63 to 477 s each on 16 vCPUs (AMD EPYC, Intel Xeon).", "r²SCAN+rVV10 single point on a slab, with a search for lower electronic states, 2 runs (84 to 94 atoms): 99 to 153 s each on 16 vCPUs (AMD EPYC).", "optB88-vdW single point on a slab, with a search for lower electronic states, 2 runs (84 to 94 atoms): 41 to 56 s each on 16 vCPUs (AMD EPYC).", "RPBE single point on a slab, with a search for lower electronic states, 2 runs (84 to 94 atoms): 31 to 36 s each on 16 vCPUs (AMD EPYC, Intel Xeon).", "rev-vdW-DF2 force constants of an adsorbate by finite differences in the DFT code, 2 runs (94 atoms): 322 to 365 s each on 16 vCPUs (AMD EPYC)."]}